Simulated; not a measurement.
{"material": "amorphous SiO₂/largely crystalline HfO₂ with an oxide layer of 75% Nb and 25% Ca", "family": "dipole layers between amorphous silica and largely crystalline hafnia", "design": {"dopant": "Ca", "codopant": "Nb", "share": 75}, "added_cations_1e14_per_cm2": {"Ca": 1.81, "Nb": 5.44}, "method": "Learned potentials made this structure. NEP89 quenched the two films, and PET-MAD relaxed them, and then, with every mass set to 25 u, melted the middle of the stack at 5000 K, held it at 3200 K for 4.5 ps, cooled it to 1400 K in 9 ps and then to 100 K, and relaxed it. r²SCAN at 500 eV (PAW, Γ point, dipole correction) then relaxed it for up to 12 steps, towards 0.12 eV/Å. Atoms tagged 0 stayed where the potentials put them, and those tagged 2 moved as one body. The undoped stacks' and crystalline oxides' values were calculated beforehand in the DFT code, with the same PAW files. A threshold shift is the vacuum step of a blank, which is the same stack with a layer of HfO₂, less this stack's.", "check_against_measurements": "This method missed its check: for six elements, differences between mean shifts were 0.32 V off, where 0.25 was allowed and predicting no change gives 0.44. That supports a large change's direction, and not its size. The other quantities are unchecked. No measured shift was compared for Ca. No measured shift was compared for Nb.", "limits": "There is no silicon channel, gate metal or fixed charge, and the layer was put at the interface by hand. The potentials have no explicit long-range electrostatics. PET-MAD's energies favour large dipoles more than r²SCAN's do, so it probably exaggerates differences between layers. The slab's free faces can set its gap. The melt's height is fixed by an assumed volume for each oxide, which the added thickness mostly repeats.", "note": "This is one small glass. Its step scatters from glass to glass by 0.6 to 1.2 V, depending on the layer, so only the mean of many is a prediction. A state's shares are as the DFT code divides it among the atoms, and another division would give other shares.", "zero_of_the_shifts": "The blank only adds HfO₂ to HfO₂, which should shift nothing, yet its vacuum step lies 0.26 ± 0.05 V from that of the stack with no layer, for an unknown cause. So the zero of these shifts is unsure by about that much, and those from the blank were mostly more negative than the measured ones.", "threshold_shift_of_all_cells_V": {"mean": -0.289, "standard_error": 0.073, "cells": 126, "mean_from_the_stack_with_no_layer": -0.029}, "r2SCAN": {"vacuum_step_hafnia_less_silica_eV": -1.008, "slab_gap_eV": 2.918, "highest_filled_state_shares": {"O": 0.94, "Si": 0.0, "Hf": 0.06, "Nb": 0.0, "Ca": 0.0}, "lowest_empty_state_shares": {"O": 0.32, "Si": 0.0, "Hf": 0.02, "Nb": 0.65, "Ca": 0.0}, "threshold_shift_V": -0.517, "largest_force_left_eV_per_angstrom": 0.106, "dopants": {"Ca": {"effective_coordination_number": 4.3, "oxygen_bond_angstrom": 2.316, "share_of_its_oxygens_on_Si": 0.6, "share_of_its_oxygens_on_Hf": 0.5}, "Nb": {"effective_coordination_number": 4.7, "oxygen_bond_angstrom": 1.926, "share_of_its_oxygens_on_Si": 0.21, "share_of_its_oxygens_on_Hf": 0.54}}, "Si_O_Si_bridges": 44, "oxygens_on_one_Si": 9, "O_O_bonds": 0}, "structure_from_the_learned_potentials": {"cell_angstrom": [10.5, 10.5, 30.0], "elements": "O Si Si O O O Si O O O O Si O Si Si O Si Si O O O Si Si O O O O O O O O O Si O O O Si Si O O O Si O O O O Si O Si O Si O O O O Si O O Si Si O O Si Si O O Si O Si O O O Hf O O Hf O O Hf O O O Hf Hf Hf O O Hf O O Hf O O Hf O O O Hf O O O O O O Hf Hf O O O O O O O O O O O Hf Hf O O O O O O Hf Hf O O Hf O O Hf Hf Hf O O O O Hf O Hf Hf Hf O Nb O O Nb O Nb Ca O O O O O O O O O O Nb O Nb Ca Nb O O", "tags": "1101111001111010111110111011011110010100000000110000011001111100100100001221221122211221221112221111111221112112122212211121221222112222211112211111111111111111111111111", "positions_angstrom": [[1.821, 2.628, 9.418], [1.845, 8.05, 9.607], [0.545, 3.571, 9.052], [0.466, 2.743, 12.624], [10.312, 3.962, 10.428], [8.39, 3.1, 12.103], [5.19, 0.966, 13.104], [4.433, 6.752, 5.465], [5.133, 9.379, 5.961], [5.242, 10.034, 10.511], [4.873, 5.56, 9.715], [9.453, 7.968, 10.806], [3.953, 4.825, 16.946], [8.955, 9.348, 7.101], [6.646, 8.994, 14.647], [5.259, 4.156, 5.521], [10.472, 6.515, 15.832], [8.604, 7.661, 13.733], [1.35, 7.06, 15.129], [3.067, 2.746, 11.693], [1.052, 9.785, 16.086], [8.358, 6.497, 8.355], [3.703, 9.975, 11.029], [6.083, 4.475, 12.609], [2.821, 4.06, 14.437], [4.256, 7.725, 7.902], [8.829, 6.755, 9.899], [9.26, 6.566, 14.731], [6.817, 6.023, 8.279], [8.387, 9.018, 14.688], [8.695, 9.387, 10.597], [7.025, 7.73, 13.321], [5.72, 0.784, 9.582], [9.848, 2.943, 8.077], [9.446, 10.3, 8.315], [3.269, 8.546, 14.117], [4.066, 5.213, 5.899], [3.058, 2.035, 10.233], [5.896, 3.523, 7.931], [5.955, 1.586, 6.006], [10.474, 4.151, 5.788], [6.244, 3.152, 6.385], [1.408, 8.662, 8.138], [2.59, 8.597, 5.898], [10.284, 9.016, 6.176], [8.441, 7.936, 7.675], [6.803, 3.378, 11.761], [9.743, 1.361, 10.594], [6.064, 0.06, 6.619], [7.864, 3.404, 6.199], [1.165, 8.214, 6.605], [2.559, 4.74, 5.451], [1.379, 4.453, 7.954], [7.334, 0.982, 9.669], [6.075, 10.306, 13.826], [1.242, 4.994, 6.403], [0.971, 6.608, 6.434], [2.422, 6.549, 9.366], [9.818, 2.767, 11.461], [8.818, 0.29, 9.767], [4.629, 2.023, 9.753], [6.874, 3.925, 10.192], [9.262, 3.897, 6.863], [3.867, 6.323, 8.692], [3.034, 8.561, 10.648], [5.434, 0.229, 8.119], [4.122, 8.143, 6.304], [0.514, 8.094, 10.473], [6.134, 4.733, 8.992], [9.126, 5.378, 7.505], [7.634, 10.082, 6.462], [3.843, 5.244, 7.498], [0.016, 2.158, 19.183], [5.393, 7.626, 22.732], [5.391, 10.349, 22.539], [8.815, 10.062, 20.429], [8.892, 7.625, 22.731], [7.144, 5.139, 24.494], [1.996, 4.501, 17.198], [7.17, 3.629, 20.903], [8.895, 10.349, 22.539], [0.142, 2.698, 24.543], [8.892, 3.846, 24.12], [8.974, 4.822, 20.504], [5.266, 10.242, 20.433], [3.641, 5.14, 24.494], [8.89, 2.375, 22.731], [5.417, 6.431, 16.645], [3.641, 7.948, 24.546], [7.142, 2.698, 24.549], [0.12, 7.497, 19.178], [3.6, 6.267, 20.826], [5.576, 7.86, 15.203], [8.894, 9.095, 24.122], [0.143, 7.948, 24.545], [0.143, 10.39, 24.496], [3.664, 8.915, 20.641], [1.952, 4.707, 20.461], [5.324, 6.392, 18.864], [1.622, 0.748, 18.639], [7.122, 6.178, 20.849], [3.574, 10.342, 16.476], [0.232, 6.214, 20.85], [0.141, 5.14, 24.494], [1.893, 3.845, 24.12], [7.31, 7.375, 19.154], [3.692, 3.772, 20.484], [8.81, 3.401, 18.933], [7.142, 10.388, 24.496], [3.604, 0.888, 20.874], [8.747, 0.92, 18.909], [8.894, 5.099, 22.536], [1.784, 1.324, 14.59], [1.893, 10.348, 22.539], [5.393, 5.1, 22.538], [5.393, 2.375, 22.733], [5.99, 3.671, 18.748], [5.393, 3.846, 24.121], [7.142, 6.511, 23.02], [1.853, 8.609, 18.883], [0.144, 0.972, 20.833], [2.838, 2.624, 16.6], [1.893, 2.374, 22.731], [0.127, 3.633, 20.72], [3.642, 2.699, 24.546], [3.642, 1.259, 23.022], [5.334, 4.836, 20.383], [7.143, 7.947, 24.548], [1.891, 5.099, 22.537], [1.893, 9.095, 24.121], [1.53, 3.473, 18.761], [7.147, 7.106, 17.205], [0.141, 6.51, 23.019], [5.393, 9.096, 24.122], [0.141, 1.26, 23.021], [1.892, 7.626, 22.729], [3.642, 10.389, 24.497], [8.907, 8.725, 18.844], [0.105, 8.979, 20.633], [1.92, 10.122, 20.388], [6.994, 8.992, 20.448], [7.141, 1.26, 23.022], [3.642, 6.511, 23.02], [3.552, 7.539, 19.168], [5.016, 9.176, 18.516], [1.648, 1.039, 16.637], [6.705, 9.879, 16.235], [2.665, 0.465, 10.284], [5.283, 0.102, 17.184], [8.962, 6.179, 19.056], [2.228, 2.638, 13.406], [9.202, 9.62, 16.765], [0.316, 5.014, 16.306], [5.654, 4.885, 15.259], [9.455, 7.624, 12.382], [0.051, 1.828, 16.957], [3.892, 0.145, 12.502], [3.606, 7.478, 16.956], [5.79, 1.018, 18.813], [4.405, 2.085, 14.045], [1.958, 5.989, 18.744], [7.105, 1.027, 20.912], [4.538, 3.378, 15.63], [10.274, 7.522, 17.077], [7.194, 2.438, 19.417], [5.287, 6.279, 13.274], [2.522, 8.478, 15.664], [6.097, 1.86, 12.067], [5.5, 2.024, 16.427]]}, "structure_after_r2SCAN": {"cell_angstrom": [10.5, 10.5, 30.0], "elements": "O Si Si O O O Si O O O O Si O Si Si O Si Si O O O Si Si O O O O O O O O O Si O O O Si Si O O O Si O O O O Si O Si O Si O O O O Si O O Si Si O O Si Si O O Si O Si O O O Hf O O Hf O O Hf O O O Hf Hf Hf O O Hf O O Hf O O Hf O O O Hf O O O O O O Hf Hf O O O O O O O O O O O Hf Hf O O O O O O Hf Hf O O Hf O O Hf Hf Hf O O O O Hf O Hf Hf Hf O Nb O O Nb O Nb Ca O O O O O O O O O O Nb O Nb Ca Nb O O", "tags": "1101111001111010111110111011011110010100000000110000011001111100100100001221221122211221221112221111111221112112122212211121221222112222211112211111111111111111111111111", "positions_angstrom": [[1.812, 2.619, 9.394], [1.802, 8.021, 9.61], [0.545, 3.571, 9.052], [0.368, 2.679, 12.628], [10.298, 3.946, 10.43], [8.332, 3.05, 12.077], [5.076, 0.949, 13.115], [4.433, 6.752, 5.465], [5.133, 9.379, 5.961], [5.193, 10.01, 10.507], [4.87, 5.561, 9.712], [9.404, 7.943, 10.824], [3.632, 4.712, 16.975], [8.955, 9.348, 7.101], [6.394, 8.903, 14.648], [5.259, 4.156, 5.521], [10.142, 6.412, 15.792], [8.36, 7.596, 13.706], [0.976, 7.035, 15.067], [2.978, 2.676, 11.706], [0.697, 9.699, 16.087], [8.358, 6.497, 8.355], [3.646, 9.957, 11.006], [6.053, 4.442, 12.634], [2.584, 3.922, 14.486], [4.256, 7.725, 7.902], [8.798, 6.732, 9.906], [8.929, 6.441, 14.688], [6.817, 6.023, 8.279], [8.129, 8.906, 14.721], [8.678, 9.37, 10.583], [6.796, 7.706, 13.253], [5.693, 0.763, 9.594], [9.848, 2.943, 8.077], [9.446, 10.3, 8.315], [2.962, 8.531, 14.125], [4.066, 5.213, 5.899], [3.026, 2.015, 10.23], [5.896, 3.523, 7.931], [5.955, 1.586, 6.006], [10.474, 4.151, 5.788], [6.244, 3.152, 6.385], [1.408, 8.662, 8.138], [2.59, 8.597, 5.898], [10.284, 9.016, 6.176], [8.441, 7.936, 7.675], [6.748, 3.343, 11.771], [9.726, 1.344, 10.566], [6.064, 0.06, 6.619], [7.864, 3.404, 6.199], [1.165, 8.214, 6.605], [2.559, 4.74, 5.451], [1.379, 4.453, 7.954], [7.308, 0.952, 9.691], [5.908, 10.26, 13.844], [1.242, 4.994, 6.403], [0.971, 6.608, 6.434], [2.412, 6.533, 9.357], [9.762, 2.743, 11.435], [8.798, 0.272, 9.76], [4.608, 2.005, 9.769], [6.829, 3.906, 10.204], [9.262, 3.897, 6.863], [3.867, 6.323, 8.692], [2.978, 8.542, 10.651], [5.434, 0.229, 8.119], [4.122, 8.143, 6.304], [0.47, 8.03, 10.486], [6.134, 4.733, 8.992], [9.126, 5.378, 7.505], [7.634, 10.082, 6.462], [3.843, 5.244, 7.498], [-0.377, 2.011, 19.186], [4.978, 7.434, 22.74], [4.976, 10.157, 22.546], [8.43, 9.903, 20.433], [8.477, 7.433, 22.738], [6.729, 4.947, 24.501], [1.665, 4.377, 17.196], [6.761, 3.451, 20.931], [8.48, 10.157, 22.547], [-0.274, 2.506, 24.551], [8.477, 3.654, 24.128], [8.565, 4.649, 20.507], [4.866, 10.06, 20.447], [3.226, 4.948, 24.501], [8.475, 2.183, 22.738], [5.07, 6.33, 16.629], [3.226, 7.756, 24.553], [6.727, 2.506, 24.557], [-0.278, 7.332, 19.178], [3.191, 6.099, 20.825], [5.316, 7.734, 15.142], [8.478, 8.903, 24.13], [-0.272, 7.756, 24.553], [-0.272, 10.198, 24.504], [3.274, 8.739, 20.622], [1.541, 4.551, 20.458], [4.934, 6.237, 18.86], [1.235, 0.617, 18.652], [6.708, 5.998, 20.852], [3.222, 10.219, 16.525], [-0.164, 6.034, 20.843], [-0.274, 4.948, 24.501], [1.478, 3.653, 24.128], [6.907, 7.223, 19.179], [3.273, 3.607, 20.492], [8.399, 3.243, 18.946], [6.727, 10.196, 24.504], [3.2, 0.706, 20.879], [8.363, 0.755, 18.893], [8.479, 4.907, 22.544], [1.624, 1.189, 14.596], [1.478, 10.156, 22.546], [4.978, 4.908, 22.545], [4.978, 2.183, 22.741], [5.568, 3.504, 18.773], [4.978, 3.654, 24.128], [6.727, 6.319, 23.028], [1.457, 8.461, 18.881], [-0.266, 0.798, 20.83], [2.528, 2.503, 16.655], [1.478, 2.182, 22.739], [-0.279, 3.453, 20.729], [3.227, 2.507, 24.554], [3.227, 1.067, 23.029], [4.913, 4.673, 20.392], [6.728, 7.755, 24.555], [1.476, 4.907, 22.545], [1.477, 8.903, 24.129], [1.096, 3.364, 18.738], [6.775, 6.991, 17.226], [-0.274, 6.318, 23.027], [4.978, 8.904, 24.13], [-0.274, 1.068, 23.028], [1.477, 7.434, 22.737], [3.227, 10.197, 24.505], [8.516, 8.564, 18.858], [-0.292, 8.799, 20.639], [1.52, 9.958, 20.388], [6.604, 8.833, 20.472], [6.726, 1.068, 23.03], [3.227, 6.319, 23.027], [3.156, 7.372, 19.152], [4.676, 8.994, 18.513], [1.313, 0.932, 16.65], [6.387, 9.742, 16.247], [2.637, 0.442, 10.222], [4.942, -0.064, 17.201], [8.554, 6.02, 19.07], [2.095, 2.502, 13.418], [8.863, 9.52, 16.819], [0.041, 4.913, 16.227], [5.367, 4.75, 15.297], [9.298, 7.627, 12.404], [-0.287, 1.726, 16.94], [3.793, 0.126, 12.479], [3.253, 7.369, 16.914], [5.391, 0.848, 18.838], [4.256, 2.031, 14.06], [1.597, 5.853, 18.728], [6.716, 0.865, 20.914], [4.259, 3.253, 15.713], [9.907, 7.372, 17.07], [6.786, 2.277, 19.435], [5.12, 6.182, 13.258], [2.175, 8.398, 15.642], [6.019, 1.834, 12.102], [5.184, 1.861, 16.497]]}, "run_times": ["melt and quench of 2 cells with the learned potential PET-MAD, 64 runs (169 atoms): 3,051 to 6,367 s each on 4 vCPUs (AMD EPYC).", "r²SCAN relaxation, 128 runs (169 atoms): 98 to 828 s each on 16 vCPUs (AMD EPYC, Intel Xeon).", "HSE06 single point, 3 runs (169 atoms): 492 to 898 s each on 16 vCPUs (AMD EPYC, Intel Xeon)."]}